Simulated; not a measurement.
{"formula": "C18H20CuN6O14", "space_group": "P-1", "property": "refractive index and optical absorption", "method": {"name": "r²SCAN+rVV10 by independent particles, moved to HSE06's gap, without excitons, local fields, phonons or spin–orbit coupling", "program": "dft", "known_error": "We have no test on magnets, and in our tests on 54 other crystals with direct gaps over 1.2 eV, it missed the refractive index measured below the gap by 3% on average."}, "notes": ["In a magnet one shift for all transitions is crude, and those within an ion's own shell, which colour many such crystals, are missing. Local fields, which are strong in a molecule or a molecular ion, would lower the index most along its bonds, and can halve the birefringence, though they hardly changed a carbonate's.", "The onsets share the error of HSE06's gap. In our tests on nine magnetic oxides of copper, HSE06's gap was always wider than the measured one, by 1.4 eV on average.", "Coordinates of k are in the reciprocal axes of the conventional cell.", "The remaining notes are on the crystal's structure and ground state.", "Without a U, the gap in r²SCAN+rVV10 of a compound with moments on an open d shell can be several times too narrow.", "r²SCAN+rVV10 can choose the wrong magnetic order, or give one to a crystal that really has none."], "caution": "Some of these results are doubtful; see the notes after them.", "structure": {"cell": {"a": 6.748, "b": 7.777, "c": 10.937, "alpha": 77.42, "beta": 86.31, "gamma": 75.26}, "sites": [["Cu", "1a", 0, 0, 0], ["C", "2i", 0.0271, 0.6364, 0.7522], ["C", "2i", 0.1082, 0.0842, 0.7368], ["C", "2i", 0.2708, 0.1688, 0.7654], ["C", "2i", 0.2814, 0.1509, 0.3536], ["C", "2i", 0.3081, 0.1858, 0.8899], ["C", "2i", 0.3889, 0.229, 0.6657], ["C", "2i", 0.475, 0.2676, 0.899], ["C", "2i", 0.4055, 0.6776, 0.2009], ["C", "2i", 0.4506, 0.6958, 0.3185], ["O", "2i", 0.0171, 0.9641, 0.1782], ["O", "2i", 0.099, 0.0635, 0.627], ["O", "2i", 0.2122, 0.1286, 0.9879], ["O", "2i", 0.1907, 0.5683, 0.4109], ["O", "2i", 0.3939, 0.3285, 0.0952], ["O", "2i", 0.3528, 0.6844, 0.5238], ["O", "2i", 0.2868, 0.7261, 0.962], ["N", "2i", 0.0577, 0.2281, 0.3615], ["N", "2i", 0.3248, 0.6457, 0.4235], ["N", "2i", 0.5299, 0.2906, 0.0189], ["H", "2i", -0.0112, 0.1185, 0.3732], ["H", "2i", -0.0328, 0.5174, 0.7593], ["H", "2i", -0.0191, 0.6976, 0.8331], ["H", "2i", 0.0219, 0.2826, 0.4396], ["H", "2i", 0.1931, 0.6003, 0.7431], ["H", "2i", 0.3104, 0.0925, 0.2706], ["H", "2i", 0.3264, 0.0463, 0.4378], ["H", "2i", 0.3617, 0.2576, 0.3458], ["H", "2i", 0.2808, 0.6209, 0.1865], ["H", "2i", 0.3563, 0.2152, 0.5735]], "relaxed_in": "r²SCAN+rVV10", "starting_structure": "a measured one from the Crystallography Open Database"}, "values": {"refractive_index_at_long_wavelengths": 1.84, "electronic_permittivity": 3.38, "refractive_index_at_589_nm": 1.93, "refractive_index_at_589_nm_by_polarisation": {"at 38° from b": 1.54, "at 44° from a": 1.94, "at 43° from c": 2.25}, "birefringence_at_long_wavelengths": 0.56, "birefringence_at_589_nm": 0.703, "abbe_number": 10, "onset_of_direct_absorption_at_1_per_μm_eV": 3.32, "onset_above_band_gap_eV": 0.39, "onset_of_direct_absorption_at_10_per_μm_eV": 3.46, "direct_absorption_at_589_nm_per_μm": 0, "efficiency_of_an_ideal_solar_cell_0.5_μm_thick_by_direct_absorption_percent": 2.5}, "ground_state": {"method": "r²SCAN+rVV10", "program": "dft", "energy_above_hull_meV_per_atom": 399, "magnetic_order": "ferromagnetic", "kind_of_order_is_decided_in_this_method": false}, "notes_on_the_results": {"notes": ["Every transition is moved up by 1.25 eV, which makes the least direct gap 3.04 eV, as in HSE06. The band gap in HSE06 is 2.93 eV, and without phonons nothing is absorbed between the two.", "The transition across r²SCAN+rVV10's least direct gap, at the zone-boundary point k = (0, 0, 0.5), is forbidden or nearly so: its Kane energy 2|p|²/m is under 0.01 eV. The first transition at that point whose mean Kane energy is 1 eV or more lies 0.77 eV higher.", "Some polarisation reaches 1 per μm at 3.08 eV, but from 3.11 to 3.30 eV none does, and only at 3.54 eV do they all. The first polarisation lies at 35° from a and the last at 28° from b, 82° apart. In between, the strongest absorption falls back to 0.53 per μm, at 3.18 eV.", "Up to 10 eV, the mean ε₂, smoothed by 0.1 eV, has peaks of 4.5 at 3.8 eV, 3.1 at 6.2 eV, 1.1 at 7.8 eV and 1.1 at 8.5 eV.", "Sunlight (AM1.5G) offers 2.2 mA/cm² above the band gap of 2.93 eV, of which a film 500 nm thick on a mirror, with no reflection at its front, absorbs 1.0 by direct transitions. With only the radiative loss of a perfect absorber with that gap, a film's efficiency would be 2.5%.", "A weaker band lies below the main absorption, and the onset at 1 per μm may be either's.", "The remaining notes are on the crystal's structure and ground state.", "The crystal's relaxation moved far from the starting structure.", "Its volume ends 8% smaller and its cell's b ends 8% shorter than in the measured structure from which it began. The calculation leaves out thermal and zero-point expansion.", "The magnetic order is undecided, since the lowest states are too close to rank with confidence."]}, "run_times": {"this_property": ["HSE06 single point with band energies (59 atoms, 18 k-points, bands at 8 k-points, spin-polarised): 75 s on 32 vCPUs (Intel Xeon).", "r²SCAN+rVV10 single point with independent-particle optics (59 atoms, 96 k-points, 24-point k-mesh for the optics, 249 bands, k·p interpolation between the k-points, spin-polarised): 1.9 min on 16 vCPUs (AMD EPYC).", "r²SCAN+rVV10 single point with independent-particle optics (59 atoms, 96 k-points, 1 k-point for the optics, 75 empty bands, spin-polarised): 1.9 min on 16 vCPUs (AMD EPYC).", "Together these used 1.7 vCPU-hours."]}}